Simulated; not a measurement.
{"formula": "Mg(NO3)2", "space_group": "Pa-3", "property": "surface energy and band edges", "of": {"face": "(1 1 1)", "termination": "3 O, with N3O3 at 1.03 Å beneath it as cut"}, "method": {"name": "r²SCAN on a slab, with HSE06 for the band edges that are marked so", "program": "dft", "known_error": "In our tests on ten faces, ionisation energies were on average 0.4 eV off in HSE06 and 0.8 in r²SCAN, and up to 1.1 and 1.7 too low (MgO), and seven faces' affinities 0.3 and 0.4 eV off on average, and up to 0.9 and 1.2; the surface energy is untested."}, "notes": ["The band edges are the crystal's own, and leave out the face's states in the gap.", "The cut isn't flat, but goes round some atoms.", "The cut breaks 6.1 Mg–O (2.09 Å) bonds per nm², for the two new faces together.", "The slab is bare and stoichiometric. A learned potential (PET-OMat) chose its cut and starting positions, from which r²SCAN relaxed it, with its middle held. A reconstruction may have been missed.", "The remaining notes are on the crystal's structure and ground state.", "The gap in r²SCAN is typically 20 to 30% too narrow, by our tests."], "caution": "Some of these results are doubtful; see the notes after them.", "structure": {"cell": {"a": 7.552}, "sites": [["Mg", "4a", 0, 0, 0], ["N", "8c", 0.3227, 0.3227, 0.3227], ["O", "24d", 0.0617, 0.705, 0.3243]], "relaxed_in": "r²SCAN", "starting_structure": "a calculated one from the Materials Project", "slab": {"atoms": 180, "thickness_A": 21.8, "surface_cell": {"a": 10.68, "b": 10.68, "gamma": 60.0}}}, "values": {"surface_energy_J_per_m2": 0.28, "ionisation_energy_eV": 8.43, "electron_affinity_eV": 4.01, "ionisation_energy_hse06_eV": 9.48, "electron_affinity_hse06_eV": 3.52, "gap_at_face_eV": 3.91, "filled_surface_states_above_valence_top_eV": 0.23, "empty_surface_states_below_conduction_bottom_eV": 0.28, "tensile_surface_stress_averaged_over_directions_N_per_m": 0.2, "outer_atoms_move_out_from_slab_middle_A": {"O": -0.79}}, "ground_state": {"method": "r²SCAN", "program": "dft", "energy_above_hull_meV_per_atom": 0, "magnetic_order": "none"}, "notes_on_the_results": {"notes": ["Relaxing moves O atoms by up to 1.2 Å, so the values are of a face that has rearranged, and may no longer end as it was cut.", "The remaining notes are on the crystal's structure and ground state.", "An estimate puts this formula's other structure higher. It rests on a stored DFT result in the DFT code's r²SCAN+rVV10, shifted by a fit to the scale of the DFT code's r²SCAN. Only the shift depends on a structure that a learned potential relaxed."]}, "run_times": {"this_property": ["The learned potential PET-OMat, first guess at the structure, which DFT may not use (36 atoms): 13 s on 4 vCPUs (AMD EPYC).", "The learned potential PET-OMat, screening and relaxations of candidate slabs, 4 runs: from 2.2 min (at most 128 atoms, 1 face) to 14 min (at most 200 atoms, 5 faces) on 16 vCPUs (Intel Xeon), summing to 23 min.", "r²SCAN relaxation in a fixed cell, 8 runs (cell with vacuum): from 23 s (108 atoms, 4 k-points, 6 steps) to 78 s (108 atoms, 6 k-points, 15 steps) on 16 vCPUs, summing to 5.8 min.", "r²SCAN single point, 11 runs (cell with vacuum): from 9 s (108 atoms, 4 k-points) to 32 s (108 atoms, 9 k-points) on 16 vCPUs, summing to 3.5 min.", "r²SCAN single point, 4 runs: from 9 s (36 atoms, 24 k-points) to 25 s (72 atoms, 4 k-points, cell with vacuum) on 4 vCPUs, summing to 69 s.", "r²SCAN single point with band energies, 4 runs (cell with vacuum): from 64 s (108 atoms, 6 k-points, bands at 14 k-points) to 1.7 min (180 atoms, 4 k-points, bands at 6 k-points) on 16 vCPUs, summing to 5.3 min.", "r²SCAN single point with band energies (36 atoms, 3×3×3 k-mesh, bands at 1 k-point): 10 s on 4 vCPUs (Intel Xeon).", "HSE06 single point with band energies (36 atoms, 3×3×3 k-mesh, bands at 1 k-point): 18 s on 16 vCPUs (Intel Xeon).", "HSE06 single point, 4 runs (4 k-points, cell with vacuum): from 44 s to 1.9 min (both of those: 72 atoms) on 16 vCPUs, summing to 6.0 min.", "Together these used 12 vCPU-hours.", "These runs were for 4 cuts of its faces together."]}}